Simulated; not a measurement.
{"formula": "K3YU2S6", "space_group": "C2/m", "property": "electric field gradients and quadrupole couplings", "method": {"name": "r²SCAN+rVV10", "program": "our DFT code", "known_error": "In our tests on 74 crystals, none a known magnet or with a U, 83 quadrupole couplings lay typically 10% from the measured ones, but small ones can be far off, and in four salts with nearly degenerate d orbitals Fe's Mössbauer splittings were mostly 1.6 to 3 times too large."}, "notes": ["The gradients are for atoms at rest. Vzz is the tensor's principal value of largest size. A coupling is the size of eQVzz/h, for the isotope's tabulated quadrupole moment Q (Stone, IAEA, INDC(NDS)-0833, 2021). A site's number counts its element's sites in the structure's order.", "Spin–orbit coupling is left out, which can move the gradients at and beside U. In our tests it moved some heavy elements' by next to nothing, and Bi's in Bi₂Se₃ by over half.", "The gradients are those of the magnetic state, whose order, uneven filling of the orbitals or slight distortion can give a site a gradient or an asymmetry that the structure's symmetry forbids. Where it makes a site's atoms differ, the largest is given. An NQR line leaves out the hyperfine field of that order, which would split it.", "The remaining notes are on the crystal's structure and ground state.", "A partly filled 5f shell has several states in r²SCAN, and a calculation can end in one that is up to 0.1 eV per atom above the lowest, with another gap and another ranking of the magnetic orders.", "The ground state's moments on uranium are the spins alone, without the orbital moments that spin–orbit coupling brings. The real moments on uranium, and their order, may be quite different, or they may vanish.", "r²SCAN puts the filled 5f levels of uranium too high and the empty ones too low, which can close a gap, and then makes its magnetic order unreliable.", "r²SCAN+rVV10 can give a metal moments that are too large, or that the real one lacks, and can choose the wrong order."], "caution": "Some of these results are doubtful; see the notes after them.", "values": {"sites": {"K1": {"Vzz_1e21_V_per_m2": -1.61, "asymmetry": 0.1, "Vzz_axis": "at 45° to its shortest bond (to S)", "isotope": "39K", "quadrupole_coupling_size_MHz": 2.35, "highest_NQR_line_MHz": 1.18}, "K2": {"Vzz_1e21_V_per_m2": -1.58, "asymmetry": 0.02, "Vzz_axis": "at 43° to its shortest bond (to S)", "isotope": "39K", "quadrupole_coupling_size_MHz": 2.3, "highest_NQR_line_MHz": 1.15}, "Y": {"Vzz_1e21_V_per_m2": 1.65, "asymmetry": 0.1}, "U": {"Vzz_1e21_V_per_m2": null}, "S1": {"Vzz_1e21_V_per_m2": 1.04, "asymmetry": 0.13, "isotope": "33S", "quadrupole_coupling_size_MHz": 1.75, "highest_NQR_line_MHz": 0.876}, "S2": {"Vzz_1e21_V_per_m2": 0.94, "asymmetry": 0.47, "isotope": "33S", "quadrupole_coupling_size_MHz": 1.58, "highest_NQR_line_MHz": 0.818}}}, "structure": {"cell": {"a": 7.106, "b": 12.315, "c": 7.649, "beta": 108.09}, "sites": [["K", "2a", 0, 0, 0], ["K", "4g", 0, 0.3331, 0], ["Y", "2d", 0, 0.5, 0.5], ["U", "4h", 0, 0.1671, 0.5], ["S", "4i", 0.2409, 0, 0.7071], ["S", "8j", 0.2329, 0.3363, 0.7077]], "relaxed_in": "r²SCAN+rVV10", "starting_structure": "a calculated one from the Alexandria database"}, "ground_state": {"method": "r²SCAN+rVV10", "program": "our DFT code", "energy_above_hull_meV_per_atom": 7, "magnetic_order": "ferromagnetic", "kind_of_order_is_decided_in_this_method": false}, "repeats": [{"of": "a calculation of field gradients", "report": ["Where the record gives no value, any figure that this repeat has for it isn't a value either.", "Electric field gradients at K, by VASP in r²SCAN+rVV10, for the crystal at rest. Vzz is the tensor's principal value of largest size, in 10²¹ V/m², and η its asymmetry. C_Q is the size of eQVzz/h, for ³⁹K, which has spin 3/2 and Q = +60.3 mb. Every atom is held where it was in our DFT code's calculation of the field gradients.", "K1: Vzz = −1.53 at 45° to its shortest bond (to S) and η = 0.13, so ³⁹K has C_Q = 2.23 MHz and its NQR line at 1.12 MHz.", "K2: Vzz = −1.50 at 44° to its shortest bond (to S) and η = 0.05, so ³⁹K has C_Q = 2.18 MHz and its NQR line at 1.09 MHz.", "Of these sites K1 counts, since its gradient is the largest.", "Vzz at other sites: Y +1.70, U +12.6, S1 +0.97, S2 +0.96. Vzz at U is unsure, since the f shell may be partly filled, and this calculation can't be relied on for which of its orbitals are filled.", "Spin–orbit coupling is left out, which can move the gradients at and beside U.", "In our tests in r²SCAN, gradients of over 10²¹ V/m² differed between the two codes by 2.5% in the median, and by 14% or more at one site in ten.", "The number of sites follows from the structure, which the repeat holds, so it isn't checked."]}], "notes_on_the_results": {"notes": ["In 10²¹ V/m², Vzz comes out as +13.9 (asymmetry 0.16) at U. That isn't given as a value, since the f shell may be partly filled, and this calculation can't be relied on for which of its orbitals are filled.", "At Y, S1 and S2, a coarser mesh of k-points may change the gradient by up to a quarter, or by 0.04 × 10²¹ V/m² where it is small.", "The remaining notes are on the crystal's structure and ground state.", "The magnetic order is undecided, since the lowest states are too close to rank with confidence.", "The ground state's bands, in r²SCAN+rVV10, touch or overlap only slightly, and that functional can close a real gap.", "Spin–orbit coupling takes the ground state's density of states at the Fermi level from 0.10 to 0.08 per eV per atom."]}, "run_times": {"this_property": ["Our DFT code, r²SCAN+rVV10 single point with electric field gradients, 2 runs (12 atoms, spin-polarised): 11 min (294 k-points) and 17 min (648 k-points) on 16 vCPUs (Intel Xeon)."]}}